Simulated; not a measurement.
{"film": "amorphous In–Ga–Zn oxide (In:Ga:Zn = 2:3:1)", "defect": "none", "method": "Plane-wave PAW DFT in VASP 6.6.1, with the potentials In_d, Ga_d_GW, Zn, O and H, at 450 eV, in a periodic amorphous cell of about 72 metal atoms, made self-consistent at the one k-point (¼, ¼, ¼). Each run begins with a rough one in PBEsol, which in a charged cell gives a BRMIX warning, as it starts from neutral atoms. Every run is a single point at a structure that r²SCAN relaxed in our DFT code, in a cell that a learned potential had quenched. r²SCAN and LAK are meta-GGAs, and HSE06 is a screened hybrid. A shift is a core electron's binding energy, as XPS sees it, less its element's mean in the perfect cell. An initial-state shift has no hole, and is that of the depth of r²SCAN's 1s level, for the metals too. A shift with the hole comes from the cost in total energy of taking an electron from one atom's O 1s, In 3d, Ga 2p or Zn 2p shell and out of the cell, while the valence electrons relax, without spin, and the atoms and the other core electrons are held. That cost less the 1s level's depth is set against its mean over eight O, or two atoms of that metal, drawn at random from the perfect cell, and the difference is added to the initial-state shift. So a cell's drawn atoms of one element have the same mean shift in every method, and the methods' agreement on the metals is partly by construction. The crystals were relaxed in r²SCAN in VASP, and then run likewise. In, Ga and Zn count as bonded to O within 2.65, 2.35 and 2.5 Å, and to H within 2.45, 2.2 and 2.25, and H to O within 1.3.", "film's_making": "The film is modelled by 8 cubic, periodic and stoichiometric cells of 174 atoms, with no surface and no hydrogen of their own. A learned potential cooled each from a melt, at 10 K/ps from 1,900 to 700 K, at no pressure. r²SCAN relaxed the cells to zero pressure, though a cube keeps a shear stress of about 1 GPa, and aged them: it put a vacancy (neutral, and +2) or a proton at each O, or a hydride beside each metal atom, relaxed, undid that and relaxed again, and kept any form that was over 0.04 eV lower with no O–O or metal–metal bond. A wider search can still find lower ones. A sputtered or ALD film isn't made so, and its structure may differ.", "known_errors": "An initial-state shift can have the wrong sign beside a defect: in our first 450 or so defects, r²SCAN's hole added 0.4 to 1.0 eV at a hydroxyl, and took 0.3 to 1.0 eV from a metal with trapped electrons, 0.2 ± 0.1 from a hydride's metal and 0.1 ± 0.2 from an O beside a vacancy. Beside a charged defect that was alone, with no free carriers, the shifts would be roughly 0.2 eV higher for each positive charge and lower for each negative one, which can be 100% of them, and that isn't added. The few drawn atoms leave the zero of the shifts with a hole unsure by about 0.04 eV, or 8% of a shift of 0.5 eV. In five defects' cells, a cutoff of 600 eV or four k-points moved r²SCAN's shifts by at most 0.01 eV, or 2% of their mean size. Between gases, such shifts were within about 5% of those of PySCF with all electrons, though each metal had only two or three gases. No larger cell was tried, and no second code has repeated a film.", "lab_check": "Against hydroxyls' measured O 1s shifts in eight crystalline hydroxides and oxyhydroxides, r²SCAN's were 14% (0.16 eV) off on average, mostly too small, which passes our bar of 25%. LAK's and HSE06's were 12% off. In amorphous InGaZnO₄, ZnGa₂O₄ and ZnAl₂O₄, seven separations of O 1s from a metal's line, less the same in that metal's own oxide, were 92% (0.23 eV) off in r²SCAN, which misses that bar, though the sources themselves scatter by 0.1 to 0.3 eV. The shifts of metal–metal bonds in GaSe and InSe had the right sign and were 33% too small, but are too few for a test. No shift at a vacancy or a hydride was checked.", "series": "XPS shifts: perfect cells of amorphous In–Ga–Zn oxide (In:Ga:Zn = 2:3:1)", "cell": {"name": "cell 7", "atoms": "In24 Ga36 Zn12 O102", "side_Å": 12.98, "film's_density_g/cm³": 5.81}, "atoms": [{"line": "In 3d of atom 14", "neighbours": "O at 2.09, 2.16, 2.18, 2.18, 2.19 and 2.48 Å; nearest metal Ga at 3.12 Å", "initial-state_shift_in_r²SCAN_eV": 0.1, "shift_with_the_hole_eV": {"r²SCAN": 0.09, "LAK": 0.09, "HSE06": 0.1}}, {"line": "In 3d of atom 21", "neighbours": "O at 2.09, 2.09, 2.11, 2.15, 2.23 and 2.61 Å; nearest metal Ga at 3.23 Å", "initial-state_shift_in_r²SCAN_eV": -0.26, "shift_with_the_hole_eV": {"r²SCAN": -0.25, "LAK": -0.26, "HSE06": -0.26}}, {"line": "Ga 2p of atom 33", "neighbours": "O at 1.80, 1.84, 1.86 and 1.86 Å; nearest metal Ga at 2.96 Å", "initial-state_shift_in_r²SCAN_eV": -0.28, "shift_with_the_hole_eV": {"r²SCAN": -0.26, "LAK": -0.26, "HSE06": -0.25}}, {"line": "Ga 2p of atom 46", "neighbours": "O at 1.82, 1.85, 1.88 and 1.89 Å; nearest metal Ga at 2.79 Å", "initial-state_shift_in_r²SCAN_eV": -0.44, "shift_with_the_hole_eV": {"r²SCAN": -0.46, "LAK": -0.46, "HSE06": -0.47}}, {"line": "Zn 2p of atom 61", "neighbours": "O at 2.03, 2.08, 2.11, 2.12 and 2.14 Å; nearest metal Ga at 2.92 Å", "initial-state_shift_in_r²SCAN_eV": 0.01, "shift_with_the_hole_eV": {"r²SCAN": 0.07, "LAK": 0.1, "HSE06": 0.07}}, {"line": "Zn 2p of atom 65", "neighbours": "O at 1.95, 1.96, 1.99 and 2.05 Å; nearest metal Ga at 2.99 Å", "initial-state_shift_in_r²SCAN_eV": 0.0, "shift_with_the_hole_eV": {"r²SCAN": -0.05, "LAK": -0.08, "HSE06": -0.06}}, {"line": "O 1s of atom 72", "neighbours_(and_how_many_O_each_metal_has)": "Ga at 1.83 Å (4 O), Zn at 1.92 Å (4 O), In at 2.09 Å (6 O)", "initial-state_shift_in_r²SCAN_eV": -0.15, "shift_with_the_hole_eV": {"r²SCAN": -0.07, "LAK": -0.09, "HSE06": -0.09}}, {"line": "O 1s of atom 80", "neighbours_(and_how_many_O_each_metal_has)": "Ga at 1.83 Å (4 O), Ga at 1.92 Å (4 O), In at 2.36 Å (6 O), Zn at 2.42 Å (5 O)", "initial-state_shift_in_r²SCAN_eV": 0.38, "shift_with_the_hole_eV": {"r²SCAN": 0.4, "LAK": 0.42, "HSE06": 0.4}}, {"line": "O 1s of atom 92", "neighbours_(and_how_many_O_each_metal_has)": "Ga at 1.84 Å (4 O), Ga at 2.06 Å (5 O), In at 2.08 Å (4 O)", "initial-state_shift_in_r²SCAN_eV": -0.14, "shift_with_the_hole_eV": {"r²SCAN": -0.08, "LAK": -0.07, "HSE06": -0.08}}, {"line": "O 1s of atom 99", "neighbours_(and_how_many_O_each_metal_has)": "Ga at 1.80 Å (4 O), Ga at 1.89 Å (4 O), Zn at 2.14 Å (5 O)", "initial-state_shift_in_r²SCAN_eV": -0.56, "shift_with_the_hole_eV": {"r²SCAN": -0.44, "LAK": -0.44, "HSE06": -0.47}}, {"line": "O 1s of atom 107", "neighbours_(and_how_many_O_each_metal_has)": "In at 2.08 Å (6 O), In at 2.09 Å (6 O), In at 2.14 Å (6 O)", "initial-state_shift_in_r²SCAN_eV": -0.41, "shift_with_the_hole_eV": {"r²SCAN": -0.6, "LAK": -0.6, "HSE06": -0.6}}, {"line": "O 1s of atom 117", "neighbours_(and_how_many_O_each_metal_has)": "Ga at 1.87 Å (4 O), In at 2.20 Å (6 O), Zn at 2.22 Å (5 O), In at 2.24 Å (6 O)", "initial-state_shift_in_r²SCAN_eV": -0.01, "shift_with_the_hole_eV": {"r²SCAN": -0.12, "LAK": -0.15, "HSE06": -0.12}}, {"line": "O 1s of atom 171", "neighbours_(and_how_many_O_each_metal_has)": "Ga at 1.83 Å (4 O), Ga at 1.88 Å (4 O), In at 2.12 Å (5 O)", "initial-state_shift_in_r²SCAN_eV": 0.1, "shift_with_the_hole_eV": {"r²SCAN": 0.31, "LAK": 0.33, "HSE06": 0.31}}, {"line": "O 1s of atom 172", "neighbours_(and_how_many_O_each_metal_has)": "Ga at 1.92 Å (4 O), Ga at 2.15 Å (5 O), In at 2.17 Å (5 O), In at 2.26 Å (6 O)", "initial-state_shift_in_r²SCAN_eV": 0.59, "shift_with_the_hole_eV": {"r²SCAN": 0.41, "LAK": 0.41, "HSE06": 0.44}}], "initial-state_shifts_of_all_its_atoms_in_r²SCAN_eV": {"In": {"atoms": 24, "standard_deviation": 0.28, "least": -0.36, "most": 0.67, "mean_by_neighbours,_where_three_or_more_have_them": {"the 12 with 5 O": 0.01, "the 10 with 6 O": -0.01}}, "Ga": {"atoms": 36, "standard_deviation": 0.26, "least": -0.67, "most": 0.54, "mean_by_neighbours,_where_three_or_more_have_them": {"the 28 with 4 O": -0.01, "the 8 with 5 O": 0.03}}, "Zn": {"atoms": 12, "standard_deviation": 0.18, "least": -0.31, "most": 0.21, "mean_by_neighbours,_where_three_or_more_have_them": {"the 7 with 4 O": -0.03, "the 5 with 5 O": 0.04}}, "O": {"atoms": 102, "standard_deviation": 0.35, "least": -0.82, "most": 0.7, "mean_by_neighbours,_where_three_or_more_have_them": {"the 3 with Ga2": -0.41, "the 11 with Ga2Zn": -0.16, "the 5 with Ga3": 0.31, "the 11 with In2Ga": -0.13, "the 4 with In2Ga2": 0.46, "the 6 with In2GaZn": -0.01, "the 3 with In2Zn": -0.23, "the 4 with In3Zn": 0.13, "the 24 with InGa2": 0.09, "the 8 with InGa2Zn": 0.35, "the 12 with InGaZn": -0.25}}}, "mean_binding_energy_of_O_1s_less_a_metal_line's,_less_the_same_in_its_crystalline_oxide_eV": {"In 3d, against In₂O₃": {"r²SCAN": 0.1, "LAK": 0.1, "HSE06": 0.08}, "Ga 2p, against β-Ga₂O₃": {"r²SCAN": -0.28, "LAK": -0.26, "HSE06": -0.26}, "Zn 2p, against ZnO": {"r²SCAN": -0.28, "LAK": -0.29, "HSE06": -0.22}}, "mean_seconds_for_one_hole_on_16_vCPUs,_with_the_last_two_starting_from_r²SCAN's_orbitals": {"the start in PBEsol": 285, "r²SCAN": 455, "LAK": 539, "HSE06": 2700}, "run_times": ["r²SCAN ground state, with core levels and field gradients, in VASP (174 atoms): 748 s on 16 vCPUs (AMD EPYC).", "single points with a core hole in r²SCAN, then LAK, then HSE06, in VASP, 14 runs (174 atoms): 2,550 to 5,911 s each on 16 vCPUs (AMD EPYC, Intel Xeon).", "LAK ground state, with core levels and field gradients, in VASP (174 atoms): 1,134 s on 16 vCPUs (Intel Xeon).", "HSE06 ground state, with core levels and field gradients, in VASP (174 atoms): 3,358 s on 16 vCPUs (Intel Xeon)."]}